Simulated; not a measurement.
{"formula": "Ni2HfAl", "space_group": "Fm-3m", "property": "relaxed structure and ground state", "method": {"name": "B3LYP", "program": "dft", "in_general": "The crystal is relaxed with density functional theory in a plane-wave PAW code, using B3LYP, a hybrid functional that was fitted to molecules, with a fifth of exact exchange, with spin. DFT starts from a learned potential's guess (PET-MAD or PET-OMat) where that lies near the starting structure, and from the starting structure too where the guess goes far. A few collinear magnetic orders are tried wherever a moment survives, and the relaxation keeps the starting symmetry unless such an order lowers it. All this is at 0 K, for perfectly ordered crystals, without zero-point energy, spin–orbit coupling, a Hubbard U or long-range dispersion forces. Here r²SCAN relaxes each crystal first and searches its magnetic orders. B3LYP then relaxes it again on a coarser k-mesh, and its energy is corrected to the usual mesh by the change that r²SCAN shows between the two. In HSE06, where we tested it, that leaves an error of about 2 meV per atom in an insulator, and up to 20 in a metal. Where both functionals give a crystal no moments and a gap of over 0.15 eV, and r²SCAN shows that the coarser mesh displaces its structure, that is corrected in the same way.", "caveats": ["Elemental Ni's magnetic order and energy are in doubt, since its d orbitals have several states. In our tests in HSE06, a ferromagnet of lower symmetry lay 0.05 eV per atom below the cubic one that was compared."]}, "notes": ["B3LYP began from r²SCAN's result, and ran on a coarser k-mesh. Its energy is corrected to the usual mesh by the change that r²SCAN shows between the two, which in a metal leaves it uncertain by 5 to 20 meV per atom.", "Elemental Ni's magnetic order and energy are in doubt, since its d orbitals have several states. In our tests in HSE06, a ferromagnet of lower symmetry lay 0.05 eV per atom below the cubic one that was compared."], "values": {"volume_Å3_per_atom": 14.27, "density_g_per_cm3": 9.39, "formation_energy_eV_per_atom": -0.675, "band_gap_eV": 0.0, "magnetic_order": "none"}, "structure": {"cell": {"a": 6.112}, "sites": [["Ni", "8c", 0.25, 0.25, 0.25], ["Hf", "4a", 0, 0, 0], ["Al", "4b", 0.5, 0.5, 0.5]], "relaxed_in": "B3LYP", "starting_structure": "a calculated one from the Materials Project", "before_relaxation": {"space_group": "Fm-3m", "cell": {"a": 6.03}, "sites": [["Ni", "8c", 0.25, 0.25, 0.25], ["Hf", "4a", 0, 0, 0], ["Al", "4b", 0.5, 0.5, 0.5]]}}, "notes_on_the_results": {"notes": ["Relaxed Ni₂HfAl: space group Fm-3m, 4 atoms in the primitive cell, 14.27 Å³ per atom, 9.39 g/cm³", "Neighbours: Ni has 4 Al at 2.65 Å, 4 Hf at 2.65 Å and 6 Ni at 3.06 Å. Hf has 8 Ni at 2.65 Å and 6 Al at 3.06 Å. Al has 8 Ni at 2.65 Å and 6 Hf at 3.06 Å.", "Formation energy: −0.675 eV per atom, from ferromagnetic fcc Ni (space group Fm-3m), hcp Hf (space group P6_3/mmc) and fcc Al (space group Fm-3m).", "Magnetism: no moments. No lower state with moments came from a search in r²SCAN, or from a start with high spins in B3LYP.", "r²SCAN had relaxed the crystal to 13.79 Å³ per atom.", "Band gap (B3LYP): none, so it is a metal."]}, "run_times": {"this_calculation": ["r²SCAN single point, 17 runs: from 3 s (4 atoms, 6×6×6 k-mesh, spin-polarised) to 17 s (8 atoms, 256 k-points, spin-polarised, light settings) on 4 vCPUs, summing to 1.9 min.", "r²SCAN relaxation, 2 runs (4 atoms): 4 s (9×9×9 k-mesh, 3 steps) and 7 s (16×16×16 k-mesh, 4 steps) on 4 vCPUs.", "B3LYP single point, 3 runs (4 atoms, 432 k-points): from 23 s to 97 s (spin-polarised) on 16 vCPUs (AMD EPYC), summing to 3.2 min.", "B3LYP relaxation (4 atoms, 432 k-points, 4 steps): 98 s on 16 vCPUs (AMD EPYC).", "Together these used 86 vCPU-minutes."]}}